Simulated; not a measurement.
{"formula": "Sr2Pd2In", "space_group": "Fdd2", "property": "orbital make-up of the electronic states", "method": {"name": "r²SCAN, with Löwdin's projections of the states", "program": "our DFT code", "known_error": "In our tests on 61 crystals, our DFT code and VASP agreed within 0.05 eV on a centre and 1 point on a share nine times in ten, but another choice of orbitals often changes a share by 10 to 60% of itself, and typically moves a centre by 0.1 eV, or by 0.3 for an early metal's d and 0.7 for a metal's p."}, "notes": ["Our DFT code projects the states on free atoms' orbitals, made orthogonal by Löwdin's method, and our own script averages over energy, so counts and shares are approximate.", "A shell's centre is the mean energy of the middle 80% of its filled states, over all its element's atoms, and its marks are the means around their 10% and 90% points. Its count includes its share of the bonds, so a formally empty shell has one too.", "Energies are from the Fermi level, and states are counted down to −12 eV, or −17 for In 5s and In 5p. A shell may have gaps between its marks, so its centre is a mean and needn't be a level. Weight in a distant band can pull a mark far out, and the centre too.", "Densities of states are of both spins, and are converged to about 5%, except beside narrow peaks and in dips. Those at the Fermi level are averaged over about 0.1 eV, so beside a steep edge they take in its tail.", "The rest of the states lies in shells that aren't named, such as most elements' outer s, or in no orbital, as between the atoms. Most metals' empty p shells aren't projected on, so their neighbours' counts and shares take in part of that weight.", "The empty d shell of Sr is projected on for the shares, and not for the counts.", "The d shell of Sr is wide enough to take in part of the neighbours' states, so its weight at the Fermi level can be too high.", "These states are calculated without spin–orbit coupling, which would split In 5p."], "caution": "The crystal's structure or ground state is in some doubt; see the notes after the results.", "values": {"filled_shells": {"Pd 4d": {"electrons_per_atom": 9.6, "centre_eV": -2.76, "lower_mark_eV": -3.5, "upper_mark_eV": -2.0}, "In 5s": {"electrons_per_atom": 1.4, "centre_eV": -5.59, "lower_mark_eV": -6.7, "upper_mark_eV": -1.4}, "In 5p": {"electrons_per_atom": 2.7, "centre_eV": -1.9, "lower_mark_eV": -3.7, "upper_mark_eV": -0.1}}, "states_at_the_fermi_level_per_eV_per_atom": 0.57, "mean_states_per_eV_per_atom_in_ranges_from_the_fermi_level": {"−1.5 to 0 eV": 0.43, "−0.3 to 0 eV": 0.65, "0 to 0.3 eV": 0.42, "0 to 1.5 eV": 0.53}, "shares_at_the_fermi_level_percent": {"In 5p": 42, "Sr 4d": 29, "Pd 4d": 15, "In 5s": 1, "the rest": 12}, "states_at_the_fermi_level_per_eV_per_atom_of_its_element": {"Sr 4d": 0.41, "Pd 4d": 0.22, "In 5s": 0.035, "In 5p": 1.2}}, "structure": {"cell": {"a": 10.52, "b": 16.475, "c": 6.012}, "sites": [["Sr", "16b", 0.0812, 0.2004, 0], ["Pd", "16b", 0.0798, 0.1277, 0.5026], ["In", "8a", 0, 0, 0.2533]], "relaxed_in": "r²SCAN", "starting_structure": "a guess, made by putting other elements into another crystal's structure, and relaxing or resizing it with learned potentials"}, "ground_state": {"method": "r²SCAN", "program": "our DFT code", "energy_above_hull_meV_per_atom": 20, "magnetic_order": "none"}, "notes_on_the_results": {"notes": ["Within 1.5 eV of the Fermi level the density of states, per eV and atom and averaged over about 0.1 eV, is highest (0.82) at +0.80 eV. Within 1.5 eV of the Fermi level it is lowest (0.15) at +0.55 eV.", "The remaining notes are on the crystal's structure and ground state.", "The crystal lies 20 meV per atom above another structure of this formula, a measured one (COD 7222639) in space group C2/c."]}, "run_times": {"this_property": ["Our DFT code, r²SCAN single point with density of states, 2 runs (10 atoms, 7×7×7 k-mesh, 13×13×13 k-mesh for the density of states): 1.9 min each on 16 vCPUs (Intel Xeon).", "Of these, the runs added for the analysis of the shells (methods run: r²SCAN) used 30 vCPU-minutes.", "Of these, the runs added for the analysis of the Fermi level (methods run: r²SCAN) used 30 vCPU-minutes.", "A calculation may also rest on runs that weren't added for it."]}}